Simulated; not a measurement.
{"formula": "Nb6SI9", "space_group": "P-1", "property": "magnetic ground state among collinear orders", "method": {"name": "r²SCAN+rVV10", "program": "dft", "known_error": "On insulators without a U in our tests, it told rightly whether a magnet has a net moment or is an antiferromagnet in 124 of 135, missed measured ordered moments by 0.4 μB on average, and gave an order to 9 of 22 that really have none. Its competing phases and elements may have used any of our builds. Put on one zero, their energies agreed within 0.13 meV per atom in nine of ten, but about one magnetic run in fifty ended in another state."}, "notes": ["The moments are spins alone, and a site's is that within a sphere whose radius is about 0.4 of its atom's shortest bond. That holds only a third to three quarters of a 4d or 5d ion's spin.", "A label such as Nb1 counts that element's sites, in the structure's order.", "The values with spin–orbit coupling rest on a further run, with no atom moved and the spins started along c. All the others leave it out.", "Without a U, the gap in r²SCAN+rVV10 of a compound with moments on an open d shell can be several times too narrow."], "caution": "Some of these results are doubtful; see the notes after them.", "structure": {"cell": {"a": 10.022, "b": 10.517, "c": 11.688, "alpha": 105.46, "beta": 104.46, "gamma": 112.39}, "sites": [["Nb", "2i", 0.0207, 0.3508, 0.4092], ["Nb", "2i", 0.1036, 0.4738, 0.6757], ["Nb", "2i", 0.2365, 0.6563, 0.527], ["Nb", "2i", 0.3163, 0.9856, 0.9271], ["Nb", "2i", 0.3902, 0.759, 0.9616], ["Nb", "2i", 0.4759, 0.0561, 0.1865], ["S", "2i", 0.2585, 0.745, 0.7495], ["I", "2i", -0.0024, 0.921, 0.7714], ["I", "2i", 0.1026, 0.8396, 0.4604], ["I", "2i", 0.1505, 0.5084, 0.2573], ["I", "2i", 0.1673, 0.8076, 0.058], ["I", "2i", 0.2445, 0.4425, 0.906], ["I", "2i", 0.3318, 0.4413, 0.5771], ["I", "2i", 0.361, 0.2495, 0.1183], ["I", "2i", 0.4224, 0.1579, 0.777], ["I", "2i", 0.4502, 0.14, 0.4309]], "relaxed_in": "r²SCAN+rVV10", "starting_structure": "a calculated one from the Materials Project"}, "values": {"magnetic_order": "ferrimagnetic", "kind_of_order_is_decided_in_this_method": true, "net_moment_μB_per_formula_unit": 0.0, "site_moments_μB": {"Nb1": -0.25, "Nb2": 0.52, "Nb3": 0.51, "Nb4": 0.26, "Nb5": -0.52, "Nb6": -0.51}, "with_spin_orbit": {"sizes_of_spin_moments_μB": {"Nb": {"from": 0.25, "to": 0.52}}}, "without_it_on_the_same_k_points": {"sizes_of_spin_moments_μB": {"Nb": {"from": 0.25, "to": 0.52}}}, "list_of_orders": [{"order": "spins opposed in all of the Nb1–Nb3 pairs at 2.78 Å, all of the Nb3–Nb5 pairs at 4.60 Å, all of the Nb2–Nb6 pairs at 4.60 Å, all of the Nb3–Nb6 pairs at 6.72 Å and all of the Nb5–Nb5 pairs at 6.79 Å", "energy_meV_per_magnetic_atom": -18.3}, {"order": "the ground state's order (spins opposed in all of the Nb1–Nb3 pairs at 2.78 Å, all of the Nb3–Nb5 pairs at 4.60 Å, all of the Nb2–Nb6 pairs at 4.60 Å, all of the Nb3–Nb6 pairs at 6.72 Å and none of the Nb5–Nb5 pairs at 6.79 Å)", "energy_meV_per_magnetic_atom": -18.3}, {"order": "spins opposed in all of the Nb1–Nb3 pairs at 2.78 Å, all of the Nb3–Nb5 pairs at 4.60 Å, all of the Nb2–Nb6 pairs at 4.60 Å, none of the Nb3–Nb6 pairs at 6.72 Å and none of the Nb5–Nb5 pairs at 6.79 Å", "energy_meV_per_magnetic_atom": -18.0}, {"order": "parallel spins (0.5 μB on only 2/3 of the Nb)", "energy_meV_per_magnetic_atom": 0}]}, "ground_state": {"method": "r²SCAN+rVV10", "program": "dft", "energy_above_hull_meV_per_atom": 0}, "notes_on_the_results": {"notes": ["By their coarse meshes of k-points, the list's energies can be several meV off.", "Its opposed Nb moments are equal, as in an antiferromagnet, and it counts as ferrimagnetic only because no symmetry relates their sites. Spins are parallel out to 3.14 Å, and opposed in all of the Nb2–Nb5 pairs at 3.42 Å and in all of the Nb3–Nb6 pairs at 3.44 Å. That leaves out the Nb atoms with smaller moments. The pairs that S bridges at over 140° are Nb–S–Nb at 4.61 Å (142°), all opposed.", "This is the lowest state found from 49 collinear starts. The list's distances and energies, per magnetic atom, are from rougher runs with fewer k-points, on the structure relaxed from parallel spins. With the two compared states relaxed and with the full k-points, this state lies 24 meV per magnetic atom below parallel spins. The list leaves out further states, from −18.0 up. The atoms that count as magnetic here are 2/3 of the Nb."]}}